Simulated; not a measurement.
{"formula": "BaMg5Bi4", "space_group": "P-3m1", "property": "point defect", "of": {"defect": "La on Ba's site"}, "method": {"name": "r²SCAN+rVV10 supercell at one k-point, searched from several starting structures in PBEsol, corrected for its size, and set against HSE06's band edges", "program": "VASP 6.6.1, with our DFT code for the band edges and the permittivity, and pydefect 0.10.1 for the correction"}, "notes": ["Charges from +1 to −1 were calculated, in a supercell of 60 atoms whose images lie 9.5 Å apart. There, at one mean-value k-point, away from Γ, VASP relaxed ten defect structures with PBEsol, and then, with r²SCAN+rVV10, the best at each charge that the defect held. A relaxation stops, often at its first step in the second functional, once it is predicted to gain under 4 meV more in the first or 8 meV in the second, and that gain is counted. One that runs out of steps may have up to 50 meV left. The size correction (after Kumagai and Oba) uses a static permittivity of 23 to 24 by axis.", "Only the nearest neighbours are listed, so longer bonds may be left out.", "The remaining notes are on the crystal's structure and ground state.", "Without spin–orbit coupling, the gap in r²SCAN+rVV10 of a compound of Pb, Bi or Po can be far wider than the real one, as it is in PbTe and Bi₂Te₃.", "With spin–orbit coupling a gap in r²SCAN+rVV10 is usually too narrow, so it needn't be nearer the real one than the gap without."], "caution": "Some of these results are doubtful; see the notes after them.", "values": {"host_band_gap_eV": 0.59, "stable_charges": [1, 0], "transition_levels": [{"charges": "+1/0", "above_valence_band_eV": 0.58, "below_conduction_band_eV": 0.01, "kind": "shallow donor"}], "formation_energy_with_fermi_level_at_valence_band_top_eV": {"+1": -0.58, "0": 0.01}, "formation_energy_with_fermi_level_in_mid_gap_eV": -0.28, "growth_for_these_energies": {"favours_the_defect": "most", "chemical_potentials_from_elements_at_0_K_eV": {"La": -1.9, "Ba": -2.41}, "in_equilibrium_with": ["the phases into which the crystal would decompose, in its place", "elemental Mg", "solid Mg₃Bi₂ from the Materials Project", "solid BaMg₂Bi₂ from the Materials Project", "solid LaMg₃Bi₃ (structure by analogy)"]}}, "structure": {"cell": {"a": 4.756, "c": 15.643}, "sites": [["Ba", "1a", 0, 0, 0], ["Mg", "1b", 0, 0, 0.5], ["Mg", "2d", "1/3", "2/3", 0.2048], ["Mg", "2d", "1/3", "2/3", 0.67], ["Bi", "2d", "1/3", "2/3", 0.3962], ["Bi", "2d", "1/3", "2/3", 0.8581]], "relaxed_in": "r²SCAN+rVV10", "starting_structure": "a calculated one, made by putting other elements into a structure from the Materials Project or the Crystallography Open Database and relaxing it with the learned potential PET-OMat"}, "ground_state": {"method": "r²SCAN+rVV10", "program": "our DFT code", "energy_above_hull_meV_per_atom": 7, "magnetic_order": "none"}, "notes_on_the_results": {"notes": ["Aligned by the mean electrostatic potential, HSE06's valence-band top lies 0.15 eV below r²SCAN+rVV10's, and its conduction-band bottom 0.02 eV below r²SCAN+rVV10's, whose gap is 0.46 eV with the supercell's settings. Spin–orbit coupling is left out, and may narrow that gap by up to about 1 eV. Unless it is said below, a deep level stays put while those edges move, so its depth changes by that edge's shift.", "The level (+1/0) is shallow: no deeper state of its electron was found by a search that began in PBEsol, and a hydrogen-like model with a calculated band mass of 0.3 free-electron masses binds it by under 0.01 eV.", "At a charge of +1, it has 6 Bi at 3.40 to 3.42 Å and 6 Mg at 4.23 Å, where Ba had 6 Bi at 3.53 Å and 6 Mg at 4.22 Å.", "These energies put the crystal 7 meV per atom above its competing phases of other formulas, which is within the functional's error, so it is taken as level with them, which narrows the chemical potentials' range or fixes them.", "Where La has a partly filled d or f shell, its levels are less sure, since r²SCAN misplaces such a shell. At a charge of −1 the extra electrons spread widely from each of the search's usual starting structures that settled in PBEsol, whose conduction band lies too low. So four distorted starting structures were relaxed again at a k-point where that band lies 0.55 eV higher. None gave a settled structure with those electrons localised in the gap. A DX centre isn't ruled out.", "With the Fermi level less than 0.58 eV above the valence-band top its energy is below zero, so it would form until it had pushed the Fermi level back."], "on_the_method": {"known_error": "Twenty donors' levels were 0.15 eV from measured ones on average, but the seven deeper than 0.1 eV were 0.4 off and the worst 1.4; formation energies were 0.5 eV off for Schottky and Frenkel pairs, nearly all in halides, and a like calculation of neutral oxygen vacancies was 0.8 eV off."}}, "run_times": {"this_property": ["Our DFT code, r²SCAN single point, 2 runs (10 atoms): 6 s (36 k-points) and 8 s (144 k-points) on 4 vCPUs (AMD EPYC).", "Our DFT code, r²SCAN single point with band energies (10 atoms, 98 k-points, bands at 76 k-points): 11 s on 16 vCPUs (AMD EPYC).", "Our DFT code, r²SCAN single point with band energies, 3 runs (10 atoms, 98 k-points): from 8 s (bands at 5 k-points) to 12 s (bands at 26 k-points) on 4 vCPUs (AMD EPYC), summing to 31 s.", "Our DFT code, HSE06 single point with band energies (10 atoms, 72 k-points, bands at 1 k-point): 69 s on 16 vCPUs (AMD EPYC).", "Our DFT code, r²SCAN single point with band energies (10 atoms, 72 k-points, bands at 4 k-points): 5 s on 4 vCPUs (AMD EPYC).", "Our DFT code, r²SCAN DFPT Γ-point phonons, permittivity and Born charges with their ground state (10 atoms, 144 k-points, 1,125-point k-mesh for the density and further k-points of its own for the field's response): 2.6 min on 16 vCPUs (AMD EPYC).", "pydefect, finite-size charge corrections, 9 runs: 2 s each on 4 vCPUs (Intel Xeon), summing to 18 s.", "Its runs, timed or not, include those on the perfect crystal, and any on an element, but not those behind its hull of competing phases."]}}